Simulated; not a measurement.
{"material": "Cr(110) on MgO(110) (rock salt structure)", "family": "metal films on oxides and halides", "design": {"metal": "Cr(110)", "substrate": "MgO(110)"}, "interface": "Cr(110) on MgO(110) (rock salt structure)", "metal_structure": "bcc", "model": "A clean film on a clean face, at 0 K. It is strained to a common cell with at least six of its atoms to a layer, and never to a smaller one or a multiple of that, even where the two lattices match, so it usually meets the face at many different sites. The work of adhesion is the work to part them, or twice the metal's surface energy if that is less. The contact angle follows from it by the Young–Dupré equation.", "method": "r²SCAN+rVV10 with PAW at 450 eV, in our DFT code. The learned potential PET-MAD searched for the face's reconstruction and the film's placing, and DFT relaxed the lowest that it found, with the ceramic's lower half held and the film's outer layers rigid. There is no dipole correction. Each material's crystal and surface energy, and an insulator's band edges, were calculated once beforehand, and aren't among this design's timed runs.", "check_against_measurements": {"summary": "The work of adhesion was compared with published wetting, mostly read at second hand (Harding 1970, Ogino 1973, Li 1992, Gladkikh 2015, and others). Nearly all is of liquid drops, whose works were divided by 0.78, the median ratio of the liquids' measured tensions to the calculated surface energies. On 46 pairs, changes were 0.73 J/m² off, against 0.84 for predicting none, but changes of substrate alone were no better than predicting none, and Fe, Co and Ni on silica came out about 1 J/m² too low. So the least change is supported only for a change of metal. A single contact angle, fitted to all pairs, does better, at 0.60. Pairs that reacted in the laboratory were left out, though some are allowed here, such as Ti on MgO. The angle was not scored, and the height and the barrier are unchecked. Three pairs that were found later, on Y₂O₃ and BaTiO₃, were missed by 0.4 to 0.6 J/m², and leave those figures nearly as they are. Only 16 of the listed crystals were compared, so the rest are unchecked, as are films of Sb, Bi and compounds.", "properties": {"work of adhesion": {"bar": "missed, with an error in a change of 0.73 J/m² where at most 0.45 was allowed, and 73% of signs right where 80% were needed", "least_change_taken_as_resolved": "0.8 J/m²"}}, "failed": {"a work of adhesion's change between two substrates": "an error in a change of 0.68 J/m², against a bar of 0.45 and 0.60 for predicting no change"}}, "warnings": ["This method makes chromium far too magnetic, with 2.4 to 2.8 μB inside test films and a lattice constant of 2.945 Å in our DFT code, and 2.7 μB and 2.950 Å for the crystal in VASP, against a measured 0.62 μB and 2.884 Å (as quoted by Harris-Lee et al. 2021, arXiv:2103.02532). Held nonmagnetic, in cells of other strains, its surface energy was a quarter higher, and its work to part about 0.1 J/m² higher on three oxides and 1.0 higher on one nitride. So its values needn't be real chromium's.", "The pair was screened for reactions by a potential with no spin, which can miss this metal's."], "work_of_adhesion_J_per_m2": 2.46, "work_to_part_J_per_m2": 2.46, "work_to_part_before_sides_relax_J_per_m2": 2.78, "work_to_part_by_PET_MAD_J_per_m2": 2.32, "contact_angle_degrees": 102, "metal_surface_energy_J_per_m2": 3.13, "ceramic_surface_energy_mean_of_both_faces_J_per_m2": 2.67, "first_layer_above_highest_ceramic_atom_angstrom": 1.99, "first_layer_to_nearest_ceramic_atom": {"Cr–O": {"least_angstrom": 2.04, "mean_angstrom": 2.56}, "Cr–Mg": {"least_angstrom": 2.63, "mean_angstrom": 2.7}}, "area_angstrom2": 37.3, "film_principal_strains": [0.0073, 0.0073], "angle_as_laid_between_film_shortest_in_plane_bond_and_face_shortest_repeat_degrees": 15.8, "k_mesh": [5, 4, 1], "electron_barrier_with_HSE06_edges_eV": 2.53, "ceramic_HSE06_gap_on_its_mesh_eV": 6.61, "barrier_range_over_the_middle_atoms_eV": 0.29, "barrier_definition": "The bulk's HSE06 conduction edge, lined up on the electrostatic potential at the slab's middle atoms, less the slab's r²SCAN+rVV10 Fermi level. The range is the span of those atoms' line-ups. That span is between single sites of a thin, relaxed slab, and isn't the mean's error. In 101 test designs the innermost atoms alone moved the mean by at most about 0.25 eV.", "bulk_HSE06_and_r2SCAN_edges_seconds_on_16_CPUs": 3, "structure_relaxed_by_PET_MAD": {"cell_angstrom": [[2.966, 4.195, 0.0], [-5.933, 4.195, 0.0], [0.0, 0.0, 26.432]], "elements": ["O", "O", "O", "Mg", "Mg", "Mg", "O", "O", "O", "Mg", "Mg", "Mg", "O", "O", "O", "Mg", "Mg", "Mg", "O", "O", "O", "Mg", "Mg", "Mg", "O", "O", "O", "Mg", "Mg", "Mg", "O", "O", "O", "Mg", "Mg", "Mg", "Cr", "Cr", "Cr", "Cr", "Cr", "Cr", "Cr", "Cr", "Cr", "Cr", "Cr", "Cr", "Cr", "Cr", "Cr", "Cr", "Cr", "Cr", "Cr", "Cr", "Cr", "Cr", "Cr", "Cr"], "positions_angstrom": [[-2.969, 6.295, 5.5], [-0.003, 2.1, 5.5], [-2.969, 2.1, 5.5], [-2.969, 4.195, 5.569], [2.964, 4.195, 5.569], [-0.002, 4.195, 5.569], [-1.485, 4.196, 6.916], [-4.452, 4.196, 6.916], [1.481, 4.196, 6.916], [-1.484, 6.293, 6.87], [1.482, 2.097, 6.87], [-1.484, 2.097, 6.87], [-2.966, 6.293, 8.44], [-0.0, 2.098, 8.44], [-2.966, 2.098, 8.44], [-2.966, 4.195, 8.44], [0.0, 0.0, 8.44], [-0.0, 4.195, 8.44], [-1.484, 4.192, 9.913], [-4.45, 4.199, 9.913], [1.483, 4.196, 9.94], [-1.483, 6.293, 9.879], [1.482, 2.1, 9.877], [-1.482, 2.095, 9.877], [-2.96, 6.308, 11.394], [-0.002, 2.098, 11.398], [-0.01, 6.28, 11.394], [-2.969, 4.196, 11.406], [2.964, 4.199, 11.462], [0.0, 4.191, 11.461], [-1.517, 4.167, 12.808], [-4.42, 4.225, 12.81], [1.482, 4.197, 12.985], [-1.485, 6.293, 12.813], [1.5, 2.08, 12.787], [-1.506, 2.114, 12.787], [-0.229, 5.962, 15.244], [-4.366, 4.368, 14.783], [0.727, 3.328, 14.989], [-0.741, 0.875, 14.993], [-1.566, 4.041, 14.773], [-2.742, 6.627, 15.244], [-1.195, 2.448, 16.906], [-2.265, 5.23, 16.931], [-3.22, 8.054, 16.926], [0.239, 4.536, 16.927], [-3.683, 3.172, 16.932], [-4.753, 5.946, 16.905], [-0.256, 5.942, 18.85], [-4.212, 4.544, 18.85], [0.732, 3.146, 18.85], [-0.751, 1.048, 18.85], [-1.74, 3.845, 18.85], [-2.729, 6.642, 18.85], [-1.245, 2.446, 20.932], [-2.234, 5.243, 20.932], [-3.223, 8.04, 20.932], [0.238, 4.544, 20.932], [-3.717, 3.146, 20.932], [-4.706, 5.942, 20.932]]}, "structure_relaxed_by_DFT": {"cell_angstrom": [[2.966, 4.195, 0.0], [-5.933, 4.195, 0.0], [0.0, 0.0, 26.432]], "elements": ["O", "O", "O", "Mg", "Mg", "Mg", "O", "O", "O", "Mg", "Mg", "Mg", "O", "O", "O", "Mg", "Mg", "Mg", "O", "O", "O", "Mg", "Mg", "Mg", "O", "O", "O", "Mg", "Mg", "Mg", "O", "O", "O", "Mg", "Mg", "Mg", "Cr", "Cr", "Cr", "Cr", "Cr", "Cr", "Cr", "Cr", "Cr", "Cr", "Cr", "Cr", "Cr", "Cr", "Cr", "Cr", "Cr", "Cr", "Cr", "Cr", "Cr", "Cr", "Cr", "Cr"], "positions_angstrom": [[-2.969, 6.295, 5.5], [-0.003, 2.1, 5.5], [-2.969, 2.1, 5.5], [-2.969, 4.195, 5.569], [2.964, 4.195, 5.569], [-0.002, 4.195, 5.569], [-1.485, 4.196, 6.916], [-4.452, 4.196, 6.916], [1.481, 4.196, 6.916], [-1.484, 6.293, 6.87], [1.482, 2.097, 6.87], [-1.484, 2.097, 6.87], [-2.966, 6.293, 8.44], [0.0, 2.098, 8.44], [-2.966, 2.098, 8.44], [-2.966, 4.195, 8.44], [0.0, 0.0, 8.44], [0.0, 4.195, 8.44], [-1.484, 4.193, 9.898], [-4.449, 4.198, 9.898], [1.483, 4.195, 9.936], [-1.484, 6.293, 9.876], [1.483, 2.097, 9.873], [-1.484, 2.098, 9.873], [-2.964, 6.311, 11.375], [-0.001, 2.098, 11.381], [-0.004, 6.275, 11.375], [-2.968, 4.195, 11.395], [2.965, 4.196, 11.45], [0.0, 4.194, 11.45], [-1.507, 4.172, 12.786], [-4.428, 4.219, 12.786], [1.482, 4.196, 13.011], [-1.484, 6.293, 12.788], [1.501, 2.066, 12.75], [-1.503, 2.129, 12.75], [-0.23, 5.999, 15.224], [-4.206, 4.483, 14.795], [0.709, 3.204, 14.991], [-0.711, 0.994, 14.992], [-1.728, 3.911, 14.793], [-2.738, 6.589, 15.224], [-1.206, 2.458, 17.123], [-2.249, 5.222, 17.151], [-3.212, 8.054, 17.142], [0.243, 4.534, 17.142], [-3.687, 3.172, 17.151], [-4.729, 5.935, 17.123], [-0.249, 5.945, 19.223], [-4.204, 4.546, 19.223], [0.74, 3.148, 19.223], [-0.743, 1.05, 19.223], [-1.732, 3.847, 19.223], [-2.721, 6.644, 19.223], [-1.238, 2.449, 21.305], [-2.226, 5.246, 21.305], [-3.215, 8.042, 21.305], [0.246, 4.546, 21.305], [-3.71, 3.148, 21.305], [-4.698, 5.945, 21.305]]}, "run_times": ["search of a film's placings with PET-MAD (60 atoms): 43 s on 16 vCPUs (Intel Xeon).", "r²SCAN+rVV10 relaxation of a slab in our DFT code, 7 runs (24 to 60 atoms): 30 to 320 s each on 16 vCPUs (AMD EPYC, Intel Xeon).", "r²SCAN+rVV10 levels of a slab in our DFT code (60 atoms): 83 s on 16 vCPUs (Intel Xeon)."]}